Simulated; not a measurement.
{"step": "Al(Me-amd)(C2H5)2* → Al(Me-amd)(C2H5)* + C2H5*", "abbreviations": {"Me-amd": "N,N'-dimethylacetamidinate, C4H9N2"}, "face": "IrAl(110)", "about": "Part of a network of reactions for the thermal atomic layer deposition of IrAl on itself. The slab was cut from the crystal at rev-vdW-DF2's lattice (a = 3.006 Å), and is 6.5 Å thick, with its lowest 50% of atoms held and Al and Ir outermost. In rev-vdW-DF2 it had the lowest surface energy, by only 1 to 3%, of 8 endings of 5 low-index faces that aren't polar, each in its smallest cell, at chemical potentials midway between those of the film's equilibria with its two neighbouring solids. In rev-vdW-DF2's tests of this slab with Cl, CO and an adatom, a finer k-mesh than the energies' moved an energy of adsorption by up to 0.04 eV (2.2%), a wider cell (where the site was the same) by 0.02 eV (1.0%), and more held layers by 0.08 eV (4.1%), where the percentages are of those energies' mean size.", "method": "Plane-wave PAW DFT in our DFT code. rev-vdW-DF2 made the structures and vibrations, from starts that learned potentials proposed, and r²SCAN+rVV10, optB88-vdW and RPBE are single points on those structures. optB88-vdW is close kin to rev-vdW-DF2, so their agreement shows little, and RPBE has no dispersion, so it binds large fragments too weakly. A star marks what is adsorbed. Each fragment is alone in its cell on a clean face, where a film that grows is crowded and rough. Energies are electronic, with no zero-point energy unless they say so. The slab is Al56Ir56, with its lowest 56 atoms held, in a cell of 1.79 nm² by 25 Å, with a dipole correction. Its k-mesh is 2×2 shifted for structures and 2×2 shifted for energies, which are extrapolated from a Gaussian smearing of 0.2 eV. Each energy had a search for lower electronic states. rev-vdW-DF2's also tested for a magnet, and the other methods have spin only where it found one. Wavenumbers are with the slab held still, so by the reduced mass the stretch of a bond to one of its atoms is too low, by up to about half where that atom is much the lighter. Reactants and products are each at their lowest found, and apart, from runs that aren't among those timed here. Free molecules and solids were relaxed in rev-vdW-DF2 too, in cells and meshes of their own, and each method has one cutoff for them and the slab. Atoms count as bonded within 1.22 times the sum of their covalent radii plus 0.1 Å, and hollows of different stacking aren't told apart.", "search": "The learned potential PET-MAD began 18 scans and 40 guesses with the bonds half made, and refined the lowest, which it also tried at 24 other places. Another learned potential climbed from 32 copies of the lowest tops. DFT tried 4 of the lowest paths, and a lower one may exist. Moves between sites and conformers are taken to be faster than the step. One calculator jumped between all these structures, which is the likely cause of any warning on its trajectory's energy.", "known_errors": ["Against 15 barriers of small molecules on Ru, Rh, Ir and NiAl, derived from measurements (three are those of functionals that match molecular beams, one of them RPBE), the mean absolute error was 0.41 eV (46% of the mean size) in rev-vdW-DF2, 0.50 (55%) in r²SCAN+rVV10, 0.35 (39%) in optB88-vdW and 0.16 (18%) in RPBE. On average rev-vdW-DF2 put the 7 from the gas 0.56 eV (77%) too low, the 5 splittings on the surface 0.29 eV (31%) too low and the 3 recombinations 0.28 eV (22%) too high. In rev-vdW-DF2, 29 differences between them of over 0.2 eV (0.87 on average) were 58% off, and 86% had the right sign. So rev-vdW-DF2 missed our pass mark (0.2 eV and 25%, with differences under 50% off and 85% right in sign). RPBE met it. Trends between faces are barely tested. No measured case had a halogen, a precursor or a large ligand, or was on Mo or a silicide.", "In all 26 whole reactions that were checked against tabulated enthalpies (of metal halides, carbonyls and RuO₄), all four methods put the way from the gaseous precursor to the film too far uphill, by a mean 1.6 to 1.9 eV a molecule (47% to 57% of the mean size). Their spread doesn't show this error, and how it's shared among the steps is unknown.", "A random 162 steps were searched again on PET-MAD alone, about three times as hard and from another seed. In rev-vdW-DF2 its top was over 0.1 eV lower (about 14% of a typical barrier) in 24, and that much higher in 11. Only 10 of the lower ones were converged saddles that lead to the products, and those were at most 0.5 eV lower.", "As a test of the program alone, VASP made r²SCAN+rVV10 single points on the same structures for 1099 steps of smaller fragments without spin. Its barriers differed from our DFT code's by a mean 0.004 eV (0.6% of their mean size), and by at most 0.03."], "outcome": "The top is a saddle that was converged on DFT's forces, with a negative curvature along its mode. DFT relaxations from its two sides gave the structures before and after it. Those could stop at 0.05 eV/Å, so either may be a shelf and no true minimum.", "top_above_the_reactants_eV": {"rev-vdW-DF2": 0.01, "r²SCAN+rVV10": 0.05, "optB88-vdW": -0.02, "RPBE": -0.13, "range": "0.18 eV, of values near zero (0.07 eV without RPBE)"}, "top_above_the_free_molecule_eV": {"rev-vdW-DF2": -2.13, "r²SCAN+rVV10": -2.4, "optB88-vdW": -2.18, "RPBE": -0.15, "range": "2.25 eV, 131% of their mean size (0.27 eV without RPBE)", "signs": "agree"}, "reaction_energy_eV": {"rev-vdW-DF2": -0.47, "r²SCAN+rVV10": -0.58, "optB88-vdW": -0.37, "RPBE": -0.49, "range": "0.21 eV, 44% of their mean size (0.21 eV without RPBE)", "signs": "agree"}, "rates": {"about": "By transition-state theory, at kT/h over the highest in free energy of the top and the two sides, with no tunnelling, diffusion or count of equivalent paths. Where two fragments meet, a constant is per site, and is to be multiplied by both coverages. The adsorbate's atoms vibrate harmonically on a rigid slab, with imaginary modes and those under 50 cm⁻¹ raised to that, which understates the entropy of what is loosely bound.", "°C": [200, 300, 400], "forward": {"rev-vdW-DF2_zero_point_change_to_the_top_eV": -0.02, "rev-vdW-DF2_prefactor_over_the_top_at_300_°C_per_s": "9.2e+12", "log10_rate_constant_per_s": {"rev-vdW-DF2": [13.0, 13.1, 13.1], "r²SCAN+rVV10": [12.7, 12.7, 12.8], "optB88-vdW": [13.0, 13.1, 13.1], "RPBE": [13.0, 13.1, 13.1], "range": [0.3, 0.4, 0.3], "range_without_RPBE": [0.3, 0.4, 0.3]}}, "backward": {"rev-vdW-DF2_zero_point_change_to_the_top_eV": -0.01, "rev-vdW-DF2_prefactor_over_the_top_at_300_°C_per_s": "3.1e+12", "log10_rate_constant_per_s": {"rev-vdW-DF2": [7.4, 8.4, 9.0], "r²SCAN+rVV10": [5.9, 7.1, 7.9], "optB88-vdW": [8.4, 9.2, 9.8], "RPBE": [7.2, 8.2, 8.9], "range": [2.5, 2.1, 1.9], "range_without_RPBE": [2.5, 2.1, 1.9]}}, "from_the_gas": {"about": "Of an ideal gas that is trapped at every collision, and then either leaves or takes this step, on 15 sites a nm².", "collisions_per_site_and_s_at_10_Pa": [6200.0, 5600.0, 5200.0], "log10_chance_per_collision": {"rev-vdW-DF2": [0.0, 0.0, 0.0], "r²SCAN+rVV10": [0.0, 0.0, 0.0], "optB88-vdW": [0.0, 0.0, 0.0], "RPBE": [-9.5, -9.3, -9.1], "range": [9.5, 9.3, 9.1], "range_without_RPBE": [0.0, 0.0, 0.0]}}}, "in_rev-vdW-DF2": {"apart": {"Al(Me-amd)(C2H5)2*": "Al to 2 Al and 2 Ir; C to 1 Ir; N to 1 Al (×2)", "Al(Me-amd)(C2H5)*": "Al to 2 Al and 2 Ir; N to 1 Al; N to 1 Ir", "C2H5*": "C to 1 Ir"}, "along_the_path": {"before": {"eV_against_the_top_on_the_structures_mesh": -0.01, "parting_Al1–C9_Å": 2.48, "bonded": "Al to 1 Al and 2 Ir; C to 1 Ir; N to 1 Al"}, "top": {"eV_against_the_top_on_the_structures_mesh": 0.0, "parting_Al1–C9_Å": 2.67, "bonded": "Al to 1 Al and 2 Ir; C to 1 Ir; N to 1 Al"}, "after": {"eV_against_the_top_on_the_structures_mesh": -0.4, "parting_Al1–C9_Å": 3.45, "bonded": "Al to 1 Al and 1 Ir; C to 1 Ir; N to 1 Al"}}, "at_the_top": {"bonds_to_the_slab_Å": {"Al1–Ir(s)": [2.42, 3.02], "Al1–Al(s)": [2.88], "C9–Ir(s)": [2.21], "N26–Al(s)": [2.01]}, "own_bonds_Å": {"Al1–C2": 1.98, "C2–C5": 1.53, "C9–C12": 1.53, "Al1–N20": 1.97, "C16–N20": 1.46, "N20–C21": 1.35, "C21–C22": 1.5, "C21–N26": 1.34, "N26–C27": 1.47}, "bader_charge_e": 0.29, "bader_charges_e": {"Al1": 2.18, "C2": -0.63, "C5": 0.04, "C9": -0.18, "C12": 0.02, "C16": 0.32, "N20": -1.37, "C21": 1.0, "C22": 0.01, "N26": -1.35, "C27": 0.31}, "work_function_eV": {"clean": 5.18, "with_it": 4.27}, "d_band_centre_of_the_bonded_atoms_when_clean_eV": -1.7, "largest_move_of_a_slab_atom_Å": 0.5, "wavenumbers_cm-1": "47i 47 61 66 75 82 90 110 118 140 145 154 185 203 206 213 220 228 245 261 285 292 314 375 387 411 416 517 542 570 596 627 643 814 899 908 930 954 959 989 990 997 1027 1081 1090 1107 1134 1150 1161 1185 1194 1210 1339 1357 1359 1367 1381 1391 1405 1409 1415 1425 1428 1435 1436 1442 1444 1454 1456 1457 1497 2803 2890 2899 2912 2914 2916 2940 2942 2943 2952 2962 2966 2976 2977 2979 2995 2998 3036 3078", "structure_Å": "Al1 0.00 0.00 2.05; C2 -0.20 1.23 3.59; H3 0.68 1.90 3.51; H4 -1.07 1.88 3.43; C5 -0.25 0.58 4.98; H6 -1.12 -0.09 5.09; H7 -0.32 1.33 5.79; H8 0.65 -0.02 5.18; C9 -2.46 -1.02 2.21; H10 -1.57 -1.07 2.88; H11 -2.90 -2.01 2.37; C12 -3.39 0.03 2.82; H13 -3.44 -0.09 3.92; H14 -3.08 1.07 2.62; H15 -4.42 -0.07 2.44; C16 0.27 -2.84 3.22; H17 0.08 -2.77 4.31; H18 0.88 -3.73 3.02; H19 -0.70 -3.00 2.72; N20 0.89 -1.62 2.70; C21 2.15 -1.34 3.08; C22 2.83 -2.21 4.11; H23 3.84 -1.85 4.34; H24 2.25 -2.29 5.03; H25 2.92 -3.22 3.69; N26 2.78 -0.32 2.49; C27 3.92 0.30 3.17; H28 4.01 1.34 2.79; H29 3.76 0.35 4.25; H30 4.87 -0.21 2.95; Al(s) 0.49 -1.89 -0.08; Ir(s) -2.02 -1.00 0.04; Ir(s) 0.46 0.76 -0.20; Al(s) 2.82 -0.13 0.49"}}, "notes": ["Whatever has over nine atoms other than H is in a wider cell than the rest. Each energy is taken against its own cell's clean slab.", "No barrier was sought between the gas and its adsorbed state.", "In RPBE the top lies below the reactants or the products, so the barrier is only the rise to the higher of those."], "run_times": ["a search for a fragment's poses with the learned potential PET-MAD (142 atoms): 1,053 s on 16 vCPUs (AMD EPYC).", "a search for a step's saddles with the learned potential PET-MAD (142 atoms): 2,074 s on 16 vCPUs (Intel Xeon).", "rev-vdW-DF2 search for a saddle and its ends in our DFT code, with the learned potential PET-MAD choosing the steps, 2 runs (142 atoms): 589 to 18,195 s each on 16 vCPUs (AMD EPYC, Intel Xeon).", "rev-vdW-DF2 relaxation of a slab in our DFT code (112 atoms): 81 s on 16 vCPUs (AMD EPYC).", "rev-vdW-DF2 single point on a slab in our DFT code, with a search for lower electronic states, 3 runs (112 to 142 atoms): 57 to 543 s each on 16 vCPUs (AMD EPYC, Intel Xeon).", "r²SCAN+rVV10 single point on a slab in our DFT code, with a search for lower electronic states, 2 runs (112 to 142 atoms): 196 to 245 s each on 16 vCPUs (AMD EPYC).", "optB88-vdW single point on a slab in our DFT code, with a search for lower electronic states, 2 runs (112 to 142 atoms): 59 to 75 s each on 16 vCPUs (AMD EPYC).", "RPBE single point on a slab in our DFT code, with a search for lower electronic states, 2 runs (112 to 142 atoms): 50 to 129 s each on 16 vCPUs (AMD EPYC, Intel Xeon).", "searches for saddles and their ends with a learned potential, and not DFT (142 atoms): 21 s on one shared H100.", "rev-vdW-DF2 force constants of an adsorbate by finite differences in our DFT code, 5 runs (142 atoms): 909 to 4,332 s each on 16 vCPUs (AMD EPYC, Intel Xeon)."]}